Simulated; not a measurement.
{"series": "Metals through monolayer 1T-PtSe₂ with two Se vacancies, one in each face and as close as they can be", "what_changes": "the metal", "about": "These values are gathered from the members' own records, and the series may have further members that aren't given here. A pair of members is compared in the methods that have both. The methods disagree on it if two put it in opposite orders, each by more than any stated margin, and it's otherwise too close to tell if one is within that margin. Signs are counted likewise. A percentage is null where the mean size is within the margin. Agreement between methods doesn't show that they're right.", "quantities": [{"quantity": "the barrier for one neutral atom to pass through, from where it lands on the upper face (0 where it falls into the opening; a low one can hide a deep trap, as it leaves out the energy to get away), in eV"}, {"quantity": "the atom's binding energy in the deepest minimum that was found at the opening with the sheet's atoms in their places, from the free atom (positive where it binds), in eV", "methods_and_checks": ["Plane-wave PAW DFT in our DFT code, on a neutral, free-standing sheet. r²SCAN+rVV10 (in TaS₂ and NbS₂, rev-vdW-DF2) relaxed the minima and paths, which the learned potential PET-MAD-S 1.6 proposed, and the other functionals are single points at its structures. The barriers are unchecked, as we found no measured one for a metal's passage through a known opening. Against related measurements, mostly on supported sheets or bulk crystals, r²SCAN+rVV10 missed two of our marks. Taking a top under the free atom's energy plus 0.3 eV as passable, it gave 4 of 5 reported outcomes (3 of them inferred with DFT's help), but not the only one that was blocked, Au at bilayer silica. For K on graphene it gave a binding 46% (0.46 eV) stronger, and a height just over 7% lower, than those on graphite, against marks of 25% and 7%. It met our marks on 6 bond lengths in graphene's holes (1.2% off on average; 4 are EXAFS fits of N-doped carbon powders) and on adatoms' sites and magnetism (5 of 6 right, but not Co's site). The search can miss a lower path or minimum. A second one, with other random starts and twice the effort, moved 5 of 58 random cases' barriers by over 0.1 eV: one down by 0.4 eV (53%), and four up by 8 to 14%. Another learned potential led DFT to a barrier over 0.1 eV lower in 2 of 27 (by 4 to 5%), and to such a deeper minimum in 1 of 28 (by 7% of its binding). Cells about twice as large moved 10 barriers by 0.05 eV on average (1.5% of their mean, but 45% of the smallest), and their binding energies by up to 7%, though the cases that depend most on the k-mesh weren't among them. In 4 cases VASP, on the same structures, differed by up to 0.02 eV in the barrier (at most 8%) and up to 0.13 eV in the binding energy (29% of that one)."], "agreement": {"margin": 0.1, "all methods": {"on_each_pair's_order": {"agree": 631, "disagree": 57, "too_close_to_tell": 53}}, "HSE06+rVV10 against r²SCAN+rVV10": {"on_each_pair's_order": {"agree": 670, "disagree": 22, "too_close_to_tell": 49}, "mean_difference": -0.127, "mean_absolute_difference_as_percent_of_the_mean_size": 4.6}, "rev-vdW-DF2 against r²SCAN+rVV10": {"on_each_pair's_order": {"agree": 679, "disagree": 20, "too_close_to_tell": 42}, "mean_difference": -0.295, "mean_absolute_difference_as_percent_of_the_mean_size": 7.3}, "RPBE against r²SCAN+rVV10": {"on_each_pair's_order": {"agree": 682, "disagree": 17, "too_close_to_tell": 42}, "mean_difference": -1.1, "mean_absolute_difference_as_percent_of_the_mean_size": 22.4}}}]}